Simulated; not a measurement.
{"formula": "BaLaAuS3", "space_group": "Cmcm", "property": "orbital make-up of the electronic states", "method": {"name": "r²SCAN+rVV10, with Löwdin's projections of the states", "program": "our DFT code", "known_error": "In our tests on 61 crystals, our DFT code and VASP agreed within 0.05 eV on a centre and 1 point on a share nine times in ten, but another choice of orbitals often changes a share by 10 to 60% of itself, and typically moves a centre by 0.1 eV, or by 0.3 for an early metal's d and 0.7 for a metal's p."}, "notes": ["Our DFT code projects the states on free atoms' orbitals, made orthogonal by Löwdin's method, and our own script averages over energy, so counts and shares are approximate.", "A shell's centre is the mean energy of the middle 80% of its filled states, over all its element's atoms, and its marks are the means around their 10% and 90% points. Its count includes its share of the bonds, so a formally empty shell has one too.", "Energies are from the valence-band top, and states are counted down to −12 eV, or −17 for Ba 5p, La 5d and S 3p. A shell may have gaps between its marks, so its centre is a mean and needn't be a level. Weight in a distant band can pull a mark far out, and the centre too.", "The shares of the highest filled and the lowest empty state are means over any states that are degenerate with them. Those within 0.3 eV can differ, since a flatter band nearby can outweigh that state.", "The rest of the states lies in shells that aren't named, such as most elements' outer s, or in no orbital, as between the atoms. Most metals' empty p shells aren't projected on, so their neighbours' counts and shares take in part of that weight.", "The empty d shell of Ba is projected on for the shares, and not for the counts.", "The d shells of Ba and La are wide enough to take in part of the neighbours' states, so their weight in the filled states can be too high.", "The f shell of La is empty in the free atom, so its count is mixed in from other states, and its weight in the filled states depends much on the projection.", "r²SCAN puts the empty f levels of La too low, so their share of the lowest empty states can be too high.", "These states are calculated without spin–orbit coupling, which would split Au 5d and Ba 5p.", "The remaining notes are on the crystal's structure and ground state.", "The gap in r²SCAN+rVV10 is typically 20 to 30% too narrow, by our tests."], "structure": {"cell": {"a": 4.206, "b": 13.653, "c": 10.687}, "sites": [["Ba", "4c", 0, 0.2531, 0.25], ["La", "4a", 0, 0, 0], ["Au", "4c", 0, 0.5342, 0.25], ["S", "4c", 0, 0.9215, 0.25], ["S", "8f", 0, 0.3591, 0.5608]], "relaxed_in": "r²SCAN+rVV10", "starting_structure": "a calculated one, made by putting other elements into a structure from the Materials Project or the Crystallography Open Database and relaxing it with the learned potential PET-OMat"}, "values": {"filled_shells": {"Ba 5p": {"electrons_per_atom": 6.0, "centre_eV": -12.5, "lower_mark_eV": -13.2, "upper_mark_eV": -11.5}, "La 5d": {"electrons_per_atom": 1.9, "centre_eV": null, "lower_mark_eV": null, "upper_mark_eV": -1.0}, "La 4f": {"electrons_per_atom": 0.2, "centre_eV": -1.36, "lower_mark_eV": -4.7, "upper_mark_eV": -0.4}, "Au 5d": {"electrons_per_atom": 9.7, "centre_eV": -3.53, "lower_mark_eV": -4.6, "upper_mark_eV": -0.9}, "S 3p": {"electrons_per_atom": 4.9, "centre_eV": -2.26, "lower_mark_eV": -4.6, "upper_mark_eV": -0.6}}, "shares_within_0.3_eV_of_the_valence_band_top_percent": {"S 3p": 65, "Au 5d": 24, "La 4f": 4, "Ba 5d": 2, "La 5d": 2, "the rest": 3}, "shares_within_0.3_eV_of_the_conduction_band_bottom_percent": {"La 5d": 42, "Ba 5d": 27, "S 3p": 9, "La 4f": 4, "Au 5d": 4, "the rest": 15}, "shares_of_the_highest_filled_state_percent": {"S 3p": 70, "Au 5d": 22, "La 4f": 5, "Ba 5d": 2, "the rest": 2}, "shares_of_the_lowest_empty_state_percent": {"La 5d": 50, "Ba 5d": 30, "S 3p": 8, "Au 5d": 7, "the rest": 5}}, "ground_state": {"method": "r²SCAN+rVV10", "program": "our DFT code", "energy_above_hull_meV_per_atom": 27, "magnetic_order": "none"}, "notes_on_the_results": {"notes": ["Part of La 5d lies far down, among the s bands, which pull its lower mark down to −11.8 eV, and can pull its centre too, which comes out at −3.47 eV, so neither is given as a value.", "The highest energy at which Ba 5p holds most of the states is −12.31 eV, with no empty range between that and the next filled states."]}, "run_times": {"this_property": ["Our DFT code, r²SCAN+rVV10 single point with density of states, 2 runs (12 atoms, 108 k-points, 1,176-point k-mesh for the density of states): 33 to 47 s each on 16 vCPUs (AMD EPYC).", "Of these, the runs added for the analysis of the shells (methods run: r²SCAN+rVV10) used 8.8 vCPU-minutes.", "Of these, the runs added for the analysis of the band edges (methods run: r²SCAN+rVV10) used 13 vCPU-minutes.", "A calculation may also rest on runs that weren't added for it."]}}